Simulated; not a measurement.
{"formula": "SrGeSeO6", "space_group": "P312", "property": "band gap under pressure", "method": {"name": "r²SCAN, from cells of slightly less and more volume with the shape and atoms relaxed, at 0 K", "program": "our DFT code", "known_error": "In our tests of r²SCAN on nine mostly stiff crystals without moments, the gap's dE/d ln V was on average 1.0 eV from the measured one and its dE/dP 7 meV per GPa, though a soft crystal's error per GPa can be many times that."}, "notes": ["The remaining notes are on the crystal's structure and ground state.", "The gap in r²SCAN is typically 20 to 30% too narrow, by our tests."], "structure": {"cell": {"a": 4.903, "c": 5.443}, "sites": [["Sr", "1a", 0, 0, 0], ["Ge", "1d", "1/3", "2/3", 0.5], ["Se", "1f", "2/3", "1/3", 0.5], ["O", "6l", 0.3882, 0.013, 0.6908]], "relaxed_in": "r²SCAN", "starting_structure": "a calculated one from the Open Quantum Materials Database"}, "values": {"gap_slope_with_pressure_meV_per_GPa": 48.4, "gap_slope_with_log_volume_eV": -5.47, "least_direct_gap_slope_with_log_volume_eV": -5.77, "hydrostatic_bulk_modulus_GPa": 113}, "ground_state": {"method": "r²SCAN", "program": "our DFT code", "energy_above_hull_meV_per_atom": 112, "band_gap_eV": 3.53, "magnetic_order": "none"}, "repeats": [{"of": "a calculation under pressure", "report": ["This is VASP's calculation of the response to pressure, in r²SCAN, after the crystal was relaxed again.", "Under pressure: with 2% less and more volume (steps of 0.02 in ln V), and the shape and atoms relaxed, the pressure changes by +2.29 and −2.19 GPa, which is a bulk modulus of 112 GPa.", "The r²SCAN gap changes by +107 meV when squeezed and by −108 meV when stretched, so dE/d ln V is −5.36 eV and dE/dP is 47.9 meV per GPa.", "The least direct gap changes by +113 meV when squeezed and by −114 meV when stretched, so its dE/d ln V is −5.66 eV and its dE/dP is 50.6 meV per GPa.", "To allow for noise, this repeat takes a kink 1.5 times as large as a first run would. It may leave a strained cell's shape less fully relaxed, and doesn't refine its search for the band edges."], "run_times": {"this_calculation": ["The learned potential PET-OMat, finite-difference Hessian to precondition DFT's relaxation, 4 runs (9 atoms): 8 to 11 s each on 4 vCPUs (AMD EPYC), summing to 35 s."]}}], "notes_on_the_results": {"notes": ["With 2% less and more volume (steps of 0.02 in ln V), and the shape and atoms relaxed, the pressure changes by +2.37 and −2.15 GPa, which is a bulk modulus of 113 GPa. Each 1% of volume changes a by 0.20% and c by 0.59%.", "The r²SCAN gap changes by +110 meV when squeezed and by −109 meV when stretched, so dE/d ln V is −5.47 eV and dE/dP is 48.4 meV per GPa.", "The least direct gap changes by +116 meV when squeezed and by −115 meV when stretched, so its dE/d ln V is −5.77 eV and its dE/dP is 51.0 meV per GPa."]}, "run_times": {"this_property": ["Our DFT code, r²SCAN relaxation in a fixed cell, 5 runs (9 atoms, 448 k-points): from 8 s (1 step) to 12 s (4 steps) on 16 vCPUs (AMD EPYC), summing to 45 s.", "Our DFT code, r²SCAN single point with band energies, 3 runs (9 atoms, bands at 35 k-points): from 9 s (81 k-points) to 10 s (96 k-points) on 4 vCPUs (AMD EPYC), summing to 29 s.", "Together these used 14 vCPU-minutes."]}}